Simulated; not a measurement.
{"formula": "Mn3Al2Si3O12", "space_group": "Ia-3d", "property": "the elastic constants, and the bulk, shear and Young's moduli", "method": {"name": "small strains, starting from the crystal as relaxed in BLYP", "program": "our DFT code", "run_in": "BLYP", "as_run": ["Our DFT code strained the relaxed crystal, in BLYP."], "in_general": "The cell is strained slightly along each independent direction, its atoms are relaxed, and the elastic constants are read from the stresses, in the ground state's own method and magnetic order. The moduli are Hill's means for a dense polycrystal at 0 K. They say how a perfect crystal gives at first, and nothing of when it yields or breaks. Our DFT code, VASP or ABINIT gives the forces and stresses, and our own scripts fit the constants to them. Outside our DFT code they also relax the atoms, and they correct VASP's stress for its cutoff."}, "notes": ["Our DFT code strained the relaxed crystal, in BLYP."], "structure": {"cell": {"a": 11.825}, "sites": [["Mn", "24c", 0.125, 0, 0.25], ["Al", "16a", 0, 0, 0], ["Si", "24d", 0.375, 0, 0.25], ["O", "96h", 0.0346, 0.0454, 0.6526]], "relaxed_in": "BLYP", "starting_structure": "a measured one from the Crystallography Open Database"}, "values": {"bulk_modulus_in_GPa": 150, "shear_modulus_in_GPa": 77, "Young's_modulus_in_GPa": 198}, "notes_on_the_results": {"notes": ["Elastic constants in GPa (atoms relaxed under strains of about 1%, averaged over magnetic domains): C₁₁ = 256, C₁₂ = 97.0, C₄₄ = 76.0.", "A polycrystal, by Hill's mean: bulk modulus 150 GPa, shear modulus 77.4 GPa, Young's modulus 198 GPa, Poisson's ratio 0.28."]}, "run_times": {"this_calculation": ["Our DFT code, BLYP relaxation in a fixed cell for the elastic constants, 5 runs (80 atoms, 3×3×3 k-mesh, spin-polarised): from 67 s (4 steps) to 2.7 min (5 steps) on 16 vCPUs, summing to 11 min."]}}